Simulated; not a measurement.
{"formula": "C22H16Ag4N14O12", "space_group": "P-1", "property": "electric field gradients and quadrupole couplings", "method": {"name": "r²SCAN+rVV10", "program": "dft", "known_error": "In our tests on 74 crystals, 83 quadrupole couplings of various elements lay typically 10% from the measured ones, and within 25% four times in five, though small ones can be far off."}, "notes": ["The gradients are for atoms at rest. Vzz is the tensor's principal value of largest size. A coupling is the size of eQVzz/h, for the isotope's tabulated quadrupole moment Q (Stone, IAEA, INDC(NDS)-0833, 2021). A site's number counts its element's sites in the structure's order.", "Our tests had no ²H, and no ¹⁴N in a molecule. Where water or a CH₃, NH₃ or NH₄ group turns, a measured coupling is an average, and can be far smaller.", "The remaining notes are on the crystal's structure and ground state.", "r²SCAN+rVV10 puts Cu's and Ag's filled d levels too high, so such a compound's gap is typically 0.6 to 1.1 eV too narrow, and can close."], "caution": "Some of these results are doubtful; see the notes after them.", "values": {"sites": {"Ag1": {"Vzz_1e21_V_per_m2": 18.5, "asymmetry": 0.91}, "Ag2": {"Vzz_1e21_V_per_m2": -18.9, "asymmetry": 0.14}, "C1": {"Vzz_1e21_V_per_m2": 3.18, "asymmetry": 0.86}, "C2": {"Vzz_1e21_V_per_m2": 3.08, "asymmetry": 0.88}, "C3": {"Vzz_1e21_V_per_m2": 2.63, "asymmetry": 0.72}, "C4": {"Vzz_1e21_V_per_m2": 2.57, "asymmetry": 0.71}, "C5": {"Vzz_1e21_V_per_m2": 2.57, "asymmetry": 0.49}, "C6": {"Vzz_1e21_V_per_m2": 2.58, "asymmetry": 0.74}, "C7": {"Vzz_1e21_V_per_m2": 2.55, "asymmetry": 0.59}, "C8": {"Vzz_1e21_V_per_m2": 2.56, "asymmetry": 0.54}, "C9": {"Vzz_1e21_V_per_m2": 3.13, "asymmetry": 0.12}, "C10": {"Vzz_1e21_V_per_m2": 3.14, "asymmetry": 0.15}, "C11": {"Vzz_1e21_V_per_m2": 3.32, "asymmetry": 0.39}, "O1": {"Vzz_1e21_V_per_m2": -13.1, "asymmetry": 0.57, "isotope": "17O", "quadrupole_coupling_size_MHz": 8.14, "highest_NQR_line_MHz": 2.31}, "O2": {"Vzz_1e21_V_per_m2": -12.9, "asymmetry": 0.62, "isotope": "17O", "quadrupole_coupling_size_MHz": 8.0, "highest_NQR_line_MHz": 2.26}, "O3": {"Vzz_1e21_V_per_m2": -13.0, "asymmetry": 0.63, "isotope": "17O", "quadrupole_coupling_size_MHz": 8.04, "highest_NQR_line_MHz": 2.26}, "O4": {"Vzz_1e21_V_per_m2": -13.1, "asymmetry": 0.6, "isotope": "17O", "quadrupole_coupling_size_MHz": 8.14, "highest_NQR_line_MHz": 2.3}, "O5": {"Vzz_1e21_V_per_m2": 11.6, "asymmetry": 0.9, "isotope": "17O", "quadrupole_coupling_size_MHz": 7.18, "highest_NQR_line_MHz": 1.93}, "O6": {"Vzz_1e21_V_per_m2": -13.1, "asymmetry": 0.58, "isotope": "17O", "quadrupole_coupling_size_MHz": 8.1, "highest_NQR_line_MHz": 2.3}, "N1": {"Vzz_1e21_V_per_m2": -6.56, "asymmetry": 0.27, "Vzz_axis": "at 59° to its shortest bond (to C)", "isotope": "14N", "quadrupole_coupling_size_MHz": 3.24, "highest_NQR_line_MHz": 2.64}, "N2": {"Vzz_1e21_V_per_m2": 5.4, "asymmetry": 0.22, "Vzz_axis": "at 30° to its shortest bond (to C)", "isotope": "14N", "quadrupole_coupling_size_MHz": 2.67, "highest_NQR_line_MHz": 2.15}, "N3": {"Vzz_1e21_V_per_m2": -6.74, "asymmetry": 0.43, "Vzz_axis": "at 89° to the line to its nearest atom, an H", "isotope": "14N", "quadrupole_coupling_size_MHz": 3.33, "highest_NQR_line_MHz": 2.85}, "N4": {"Vzz_1e21_V_per_m2": -6.57, "asymmetry": 0.49, "Vzz_axis": "at 90° to the line to its nearest atom, an H", "isotope": "14N", "quadrupole_coupling_size_MHz": 3.25, "highest_NQR_line_MHz": 2.83}, "N5": {"Vzz_1e21_V_per_m2": 5.24, "asymmetry": 0.19, "Vzz_axis": "at 29° to its shortest bond (to C)", "isotope": "14N", "quadrupole_coupling_size_MHz": 2.59, "highest_NQR_line_MHz": 2.06}, "N6": {"Vzz_1e21_V_per_m2": -6.51, "asymmetry": 0.46, "Vzz_axis": "at 88° to the line to its nearest atom, an H", "isotope": "14N", "quadrupole_coupling_size_MHz": 3.22, "highest_NQR_line_MHz": 2.79}, "N7": {"Vzz_1e21_V_per_m2": -6.94, "asymmetry": 0.4, "Vzz_axis": "at 88° to the line to its nearest atom, an H", "isotope": "14N", "quadrupole_coupling_size_MHz": 3.43, "highest_NQR_line_MHz": 2.92}, "H1": {"Vzz_1e21_V_per_m2": 2.88, "asymmetry": 0.07, "isotope": "2H", "quadrupole_coupling_size_MHz": 0.199, "highest_NQR_line_MHz": 0.152}, "H2": {"Vzz_1e21_V_per_m2": 2.8, "asymmetry": 0.08, "isotope": "2H", "quadrupole_coupling_size_MHz": 0.194, "highest_NQR_line_MHz": 0.149}, "H3": {"Vzz_1e21_V_per_m2": 2.69, "asymmetry": 0.21, "isotope": "2H", "quadrupole_coupling_size_MHz": 0.186, "highest_NQR_line_MHz": 0.149}, "H4": {"Vzz_1e21_V_per_m2": 2.59, "asymmetry": 0.21, "isotope": "2H", "quadrupole_coupling_size_MHz": 0.179, "highest_NQR_line_MHz": 0.143}, "H5": {"Vzz_1e21_V_per_m2": 2.64, "asymmetry": 0.2, "isotope": "2H", "quadrupole_coupling_size_MHz": 0.182, "highest_NQR_line_MHz": 0.146}, "H6": {"Vzz_1e21_V_per_m2": 2.7, "asymmetry": 0.2, "isotope": "2H", "quadrupole_coupling_size_MHz": 0.186, "highest_NQR_line_MHz": 0.149}, "H7": {"Vzz_1e21_V_per_m2": 2.95, "asymmetry": 0.07, "isotope": "2H", "quadrupole_coupling_size_MHz": 0.204, "highest_NQR_line_MHz": 0.156}, "H8": {"Vzz_1e21_V_per_m2": 2.94, "asymmetry": 0.07, "isotope": "2H", "quadrupole_coupling_size_MHz": 0.203, "highest_NQR_line_MHz": 0.156}}}, "structure": {"cell": {"a": 6.54, "b": 10.419, "c": 11.444, "alpha": 64.71, "beta": 88.67, "gamma": 72.2}, "sites": [["Ag", "2i", 0.1327, 0.2982, 0.4444], ["Ag", "2i", 0.2535, 0.4675, 0.5594], ["C", "2i", 0.1751, 0.8901, 0.411], ["C", "2i", 0.2226, 0.7995, 0.6336], ["C", "2i", 0.2304, 0.4314, 0.1703], ["C", "2i", 0.2451, 0.174, 0.7648], ["C", "2i", 0.2475, 0.0845, 0.9985], ["C", "2i", 0.254, 0.3359, 0.8575], ["C", "2i", 0.2588, 0.5836, 0.2677], ["C", "2i", 0.2664, 0.6748, 0.0354], ["C", "2i", 0.32, 0.9669, 0.3962], ["C", "2i", 0.3688, 0.8732, 0.6268], ["C", "2i", 0.4222, 0.9596, 0.5058], ["O", "2i", 0.2036, 0.3171, 0.1755], ["O", "2i", 0.239, 0.1445, 0.6718], ["O", "2i", 0.2493, 0.9848, 0.1072], ["O", "2i", 0.26, 0.4569, 0.8489], ["O", "2i", 0.2736, 0.6121, 0.3626], ["O", "2i", 0.2796, 0.7718, 0.9291], ["N", "2i", 0.1263, 0.8069, 0.5276], ["N", "2i", 0.2379, 0.4554, 0.2781], ["N", "2i", 0.2445, 0.0652, 0.888], ["N", "2i", 0.2493, 0.2231, 0.9785], ["N", "2i", 0.2514, 0.3082, 0.7522], ["N", "2i", 0.2544, 0.5397, 0.0525], ["N", "2i", 0.2601, 0.6944, 0.1466], ["H", "2i", 0.0933, 0.8962, 0.3271], ["H", "2i", 0.1786, 0.733, 0.7265], ["H", "2i", 0.2472, 0.9617, 0.8976], ["H", "2i", 0.2424, 0.2491, 0.0565], ["H", "2i", 0.2521, 0.5181, 0.9726], ["H", "2i", 0.2669, 0.7952, 0.1392], ["H", "2i", 0.3489, 0.032, 0.2987], ["H", "2i", 0.4375, 0.8625, 0.7165]], "relaxed_in": "r²SCAN+rVV10", "starting_structure": "a measured one from the Crystallography Open Database"}, "ground_state": {"method": "r²SCAN+rVV10", "program": "dft", "energy_above_hull_meV_per_atom": 107, "magnetic_order": "none"}, "notes_on_the_results": {"notes": ["By Löwdin's projections, N3's p orbital along the axis of Vzz holds 1.58 electrons, and the two across it 1.25 each on average; N4's p orbital along the axis of Vzz holds 1.58 electrons, and the two across it 1.25 each on average; N7's p orbital along the axis of Vzz holds 1.59 electrons, and the two across it 1.25 each on average. These counts move charge from anions to cations, so they compare only between sites with like neighbours, and to about 0.03 electron. In our tests such counts followed large changes of a gradient, but not always those of about 10%.", "Where the asymmetry is near 1, Vzz's sign and axis say little.", "The remaining notes are on the crystal's structure and ground state.", "Its volume ends 6% smaller than in the measured structure from which it began. The calculation leaves out thermal and zero-point expansion."]}, "run_times": {"this_property": ["r²SCAN+rVV10 single point with electric field gradients (68 atoms, 72 k-points): 46 s on 16 vCPUs (AMD EPYC).", "r²SCAN+rVV10 single point (68 atoms, 72 k-points): 68 s on 16 vCPUs (AMD EPYC).", "Together these used 30 vCPU-minutes."]}}